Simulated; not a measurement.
{"formula": "NiAu5", "space_group": "Amm2", "property": "altermagnetism and spin splitting", "method": {"name": "r²SCAN", "program": "dft", "known_error": "Its classing of a given order agreed with a second analysis for all 137 antiferromagnets in our tests, so it is as sure as the calculated order and structure."}, "notes": ["The values leave out spin–orbit coupling.", "The remaining notes are on the crystal's structure and ground state.", "r²SCAN can give a metal moments that are too large, or that the real one lacks, and can choose the wrong order."], "caution": "The crystal's structure or ground state is in some doubt; see the notes after the results.", "values": {"is_altermagnet": false, "largest_spin_moment_within_a_sphere_μB": 0.76}, "structure": {"cell": {"a": 4.755, "b": 2.849, "c": 14.695}, "sites": [["Ni", "2a", 0, 0, 0], ["Au", "2a", 0, 0, 0.3425], ["Au", "2a", 0, 0, 0.6568], ["Au", "2b", 0.5, 0, 0.2221], ["Au", "2b", 0.5, 0, 0.552], ["Au", "2b", 0.5, 0, 0.8904]], "relaxed_in": "r²SCAN", "starting_structure": "a calculated one from the Alexandria database"}, "ground_state": {"method": "r²SCAN", "program": "dft", "energy_above_hull_meV_per_atom": 88, "magnetic_order": "antiferromagnetic", "kind_of_order_is_decided_in_this_method": false}, "notes_on_the_results": {"notes": ["In the calculated order, spins are parallel out to 2.85 Å, and opposed in all of the Ni–Ni pairs at 4.76 Å and in all at 5.54 Å. The real crystal's pattern can be another.", "It isn't an altermagnet, since a translation takes one spin's atoms to the other's, which makes the two spins' bands the same at every k-point. None of the orders that were searched is one.", "The remaining notes are on the crystal's structure and ground state.", "Another structure of this formula, one from Alexandria in space group C2/m, lies 24 meV per atom below the crystal.", "The magnetic order is undecided, since the lowest states are too close to rank with confidence."]}}